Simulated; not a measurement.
{"material": "amorphous Sb₃₄Se₃₇S₂₉", "family": "infrared chalcogenide glasses", "design": {"base": "Se", "second": "S", "second_percent": 29, "third": "Sb", "third_percent": 34, "fourth": null, "fourth_percent": 0}, "nominal_atomic_percent": {"S": 29.0, "Sb": 34.0, "Se": 37.0}, "method": "A learned potential (a NEP) made 4 melts of about 100 atoms at 1400 K. The DFT code then cooled them on r²SCAN+rVV10's own forces, from 1200 to 300 K at 14 K/ps under 0.3 GPa, at Γ, with large-core PAW datasets, a cutoff of 300 eV, a smearing of 0.15 eV, steps of 7 fs and a loose convergence of the electrons. It then relaxed the atoms and the volume at 0 K, with its usual datasets. The load was chosen to bring six trial glasses near their measured densities when a learned potential cooled them. So fast a quench leaves more disorder than a real glass has, and the composition may really crystallise or unmix. The DFT code calculated the cells in r²SCAN+rVV10 at Γ, without spin. A cell counts as relaxed if no force is over 0.15 eV/Å. A learned potential proposes how the ions follow a strain or a field, and directions in which it slides are pinned. That can leave one cell's modulus a fifth too high. The moduli are Voigt's averages, an upper bound. Neighbours are counted within 0.4 Å of the sum of their covalent radii but not across four-membered rings, and their means are over the atoms. The mean bond length averages each kind of bond's median. The formation energy is from the elements' crystals, in the same build and at the same cutoff but on their own k-meshes, with no correction. The electrons' responses are plain r²SCAN's. ε∞ and the Born charges are by perturbation theory, on a shifted 2×2×2 mesh. The spectrum is the DFT code's, of independent electrons on a 2×2×2 mesh, with the empty bands raised by HSE06's shift. Tauc's line is fitted where α is 100,000 to 400,000 per cm. The index is at 1550 nm, from that spectrum alone. The index leaves out the defects' absorption, below the Tauc gap or under 0.25 eV in r²SCAN. From that cut up to the foot of the range of Tauc's fit, or to 0.2 eV above the cut if that is higher, ε₂ is capped by a curve of Tauc's form, (1 − cut/E)², which is scaled to meet the spectrum there, so that ε₂ falls to zero with no step. That shape is a choice. The index's standard error holds the cut and the cap still. A nearly gapless cell's index can be a fifth from the others'. In plain r²SCAN the mean gap of the cells is 1.31 eV at Γ, but 1.24 eV on the spectrum's mesh, so a gap at Γ can overstate a cell's band gap.", "check_against_measurements": "None of these values has been checked against measurements.", "density_g_per_cm3": {"mean": 4.475, "standard_error": 0.027, "cells": 4}, "youngs_modulus_gpa": null, "refractive_index": {"mean": 2.871, "standard_error": 0.024, "cells": 4}, "static_dielectric_constant": {"mean": 18.405, "standard_error": 1.153, "cells": 4}, "tauc_gap_ev": {"mean": 1.629, "standard_error": 0.019, "cells": 4}, "mean_coordination": {"mean": 2.4, "standard_error": 0.012, "cells": 4}, "mean_bond_length_angstrom": {"mean": 2.524, "standard_error": 0.001, "cells": 4}, "formation_energy_ev_per_atom": {"mean": -0.157, "standard_error": 0.002, "cells": 4}, "reuss_lower_bound_on_youngs_modulus_gpa": null, "neighbours": {"S": {"S": {"number": 0.138, "median_distance_angstrom": 2.052}, "Sb": {"number": 1.681, "median_distance_angstrom": 2.48}, "Se": {"number": 0.207, "median_distance_angstrom": 2.219}}, "Sb": {"S": {"number": 1.434, "median_distance_angstrom": 2.48}, "Se": {"number": 1.654, "median_distance_angstrom": 2.631}}, "Se": {"S": {"number": 0.162, "median_distance_angstrom": 2.219}, "Sb": {"number": 1.52, "median_distance_angstrom": 2.631}, "Se": {"number": 0.378, "median_distance_angstrom": 2.364}}}, "spectrum": {"note": "Near and below the gap it includes the defect states that so fast a quench leaves. There one cell's transition can dominate, and so coarse a mesh can exaggerate it.", "photon_energy_ev": [0.6, 1.1, 1.6, 2.1, 2.6, 3.1, 3.6, 4.1, 4.6], "epsilon_2": [0.0, 0.0, 0.056, 1.965, 5.589, 8.78, 10.738, 11.175, 10.719]}, "each_cells_hse06_gap_between_levels_at_gamma_ev": [1.837, 1.781, 1.613, 1.673], "hse06_shift_of_the_spectrum_ev": 0.453, "each_cells_refractive_index": [2.845, 2.833, 2.865, 2.939], "notes_on_the_results": {"why_null": "Values of youngs_modulus_gpa and reuss_lower_bound_on_youngs_modulus_gpa that aren't known to be sound are left out.", "remarks": ["HSE06's highest filled and lowest empty levels at Γ may be a defect's.", "HSE06's shift is how much further apart it puts the six levels on each side of the gap, on average, than r²SCAN does.", "Tauc's line is fitted to the cells' mean r²SCAN spectrum of independent electrons, raised by HSE06's shift, where α is 100,000 to 400,000 cm⁻¹.", "The cells that have a spectrum have a mean density of 4.475 g/cm³.", "The index depends on the place and the shape of its cut. With a linear ramp from 0.2 eV below the cut to 0.2 eV above it, in place of the cap, it would be 2.872."]}, "run_times": ["melt and quench on a learned NEP in LAMMPS, and an anneal on PET-MAD-S 1.6, of which only 4 hot melts are used here, 6 runs (100 atoms): 720 to 967 s each on 4 vCPUs (Intel Xeon).", "r²SCAN+rVV10 dynamics in the DFT code, for one of a quench's four stages, 16 runs (100 atoms): 242 to 426 s each on one H100.", "r²SCAN+rVV10 relaxation, 4 runs (100 atoms): 123 to 382 s each on 8 vCPUs (AMD EPYC).", "r²SCAN optical spectrum and HSE06 levels in the DFT code, 4 runs (100 atoms): 103 to 142 s each on 16 vCPUs (AMD EPYC).", "r²SCAN+rVV10 elastic constants in the DFT code, with the ions' moves proposed by the learned potential PET-MAD-S 1.6, 4 runs (100 atoms): 155 to 325 s each on 16 vCPUs (AMD EPYC, Intel Xeon).", "r²SCAN response to a field in the DFT code, 4 runs (100 atoms): 20 to 25 s each on one H100.", "r²SCAN+rVV10 force constants in the DFT code, along moves proposed by the learned potential PET-MAD-S 1.6, 4 runs (100 atoms): 140 to 276 s each on 16 vCPUs (AMD EPYC, Intel Xeon)."]}